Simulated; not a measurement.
{"formula": "Hf3NiAu2Al3", "space_group": "P-62m", "property": "orbital make-up of the electronic states", "method": {"name": "r²SCAN, with Löwdin's projections of the states", "program": "our DFT code", "known_error": "In our tests on 61 crystals, our DFT code and VASP agreed within 0.05 eV on a centre and 1 point on a share nine times in ten, but another choice of orbitals often changes a share by 10 to 60% of itself, and typically moves a centre by 0.1 eV, or by 0.3 for an early metal's d and 0.7 for a metal's p."}, "notes": ["Our DFT code projects the states on free atoms' orbitals, made orthogonal by Löwdin's method, and our own script averages over energy, so counts and shares are approximate.", "A shell's centre is the mean energy of the middle 80% of its filled states, over all its element's atoms, and its marks are the means around their 10% and 90% points. Its count includes its share of the bonds, so a formally empty shell has one too.", "Energies are from the Fermi level, and states are counted down to −12 eV, or −17 for Hf 5d and Al 3p. A shell may have gaps between its marks, so its centre is a mean and needn't be a level. Weight in a distant band can pull a mark far out, and the centre too.", "Densities of states are of both spins, and are converged to about 5%, except beside narrow peaks and in dips. Those at the Fermi level are averaged over about 0.1 eV, so beside a steep edge they take in its tail.", "The rest of the states lies in shells that aren't named, such as most elements' outer s, or in no orbital, as between the atoms. Most metals' empty p shells aren't projected on, so their neighbours' counts and shares take in part of that weight.", "These states are calculated without spin–orbit coupling, which would split Au 5d and Hf 5d."], "structure": {"cell": {"a": 6.689, "c": 4.008}, "sites": [["Hf", "3f", 0.4021, 0, 0], ["Ni", "1a", 0, 0, 0], ["Au", "2d", "1/3", "2/3", 0.5], ["Al", "3g", 0.7638, 0, 0.5]], "relaxed_in": "r²SCAN", "starting_structure": "a calculated one from the Open Quantum Materials Database"}, "values": {"filled_shells": {"Hf 5d": {"electrons_per_atom": 3.1, "centre_eV": -2.55, "lower_mark_eV": -6.5, "upper_mark_eV": -0.4}, "Ni 3d": {"electrons_per_atom": 8.8, "centre_eV": -2.59, "lower_mark_eV": -3.4, "upper_mark_eV": -1.4}, "Au 5d": {"electrons_per_atom": 9.4, "centre_eV": -5.98, "lower_mark_eV": -6.7, "upper_mark_eV": -4.6}, "Al 3p": {"electrons_per_atom": 2.6, "centre_eV": -3.47, "lower_mark_eV": -7.3, "upper_mark_eV": -0.7}}, "states_at_the_fermi_level_per_eV_per_atom": 0.33, "mean_states_per_eV_per_atom_in_ranges_from_the_fermi_level": {"−1.5 to 0 eV": 0.62, "−0.3 to 0 eV": 0.37, "0 to 0.3 eV": 0.29, "0 to 1.5 eV": 0.51}, "shares_at_the_fermi_level_percent": {"Hf 5d": 54, "Al 3p": 24, "Ni 3d": 6, "Au 5d": 5, "the rest": 10}, "states_at_the_fermi_level_per_eV_per_atom_of_its_element": {"Hf 5d": 0.53, "Ni 3d": 0.19, "Au 5d": 0.081, "Al 3p": 0.24}}, "ground_state": {"method": "r²SCAN", "program": "our DFT code", "energy_above_hull_meV_per_atom": 0, "magnetic_order": "none"}, "notes_on_the_results": {"notes": ["Within 1.5 eV of the Fermi level the density of states, per eV and atom and averaged over about 0.1 eV, is highest (1.01) at +0.95 eV. It stays above half of that from +0.68 to +1.23 eV. Within 1.5 eV of the Fermi level it is lowest (0.27) at +0.20 eV."]}, "run_times": {"this_property": ["Our DFT code, r²SCAN single point with density of states (9 atoms, 324 k-points, 2,304-point k-mesh for the density of states): 28 s on 16 vCPUs (AMD EPYC)."]}}